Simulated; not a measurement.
{"material": "amorphous Al₀.₇Si₀.₃O₁.₆₅ on 4H-SiC", "family": "amorphous insulators on GaN and silicon carbide", "design": {"channel": "4H-SiC", "host": "Al", "guest": "Si", "share": 0.3, "nitrogen": 0}, "what": "one cell of amorphous Al₀.₇Si₀.₃O₁.₆₅", "formula": "Al32O76Si14", "method": "Quenched from the melt with the learned potential PET-MAD, which also gave the vibrations, and relaxed with its cell in r²SCAN (our DFT code). The gap with vibrations is from one snapshot, so its difference from the gap at rest is noisy. A gap is at Γ. It passes over one filled level for every 20 anions, and up to as many empty ones that are spread over fewer than ten atoms. Our DFT code is version 0.2.0, and VASP is version 6.6.1, in our patched build r10. PET-MAD gives forces in two ways, as the gradient of its energy and by a quicker direct prediction, which needn't agree with it. This cell was quenched with the gradient, and the glasses in the method's own check against measurements with the direct forces. The optical permittivity is from r²SCAN in VASP.", "check_against_measurements": {"summary": "Barriers for holes were compared with 18 photoemission values from three groups, mostly of simple oxides on GaN. A change of insulator within one group's values was 0.63 eV off, against 1.03 eV for predicting no change, but among the metal oxides alone it was hardly better than predicting no change. Barriers for electrons failed the same check (1.6 eV off, no better than no change), and oxynitrides, the interface's own dipole and the other properties are unchecked.", "properties": {"barrier for holes": {"bar": "missed, with an error in a change of 0.63 eV, where 0.5 was allowed and predicting no change gives 1.03", "least_change_taken_as_resolved": "0.65 eV"}}, "failed": {"barrier for electrons": "an error in a change of 1.63 eV, against a bar of 0.50 and 1.60 for predicting no change"}}, "known_limit": "Against 12 measured cases on GaN and SiC, ten of this method's conduction edges were within about 0.8 eV, as often high as low. MgO's was about 3 eV too low, and that of an oxide of Al and Ti 1.5 eV too high. So a change in the barrier for electrons between insulators was no better than predicting none.", "caveats": ["By our own rule, a cell is partly crystallised if its cations' strongest Bragg peak is over half a perfect crystal's. Glassy ones have 0.15 to 0.4 of it, and some lie between.", "The hybrid's gaps of these glasses can miss those of real films by about 2 eV either way. Silica's is 9.9 eV against a measured 8.9 (Afanas'ev and Stesmans, 2000), and MgO's barriers on GaN are 2.3 eV for holes and 0.1 for electrons, against a measured 1.2 and 2.8 (Supardan and colleagues, 2019)."], "quench_ps": 13.8, "partly_crystallised": false, "density_g_cm3": 2.421, "optical_permittivity_zz": 2.33, "gap_ev": {"r2scan": 4.046, "hse06": 5.142, "dielectric_dependent_pbe0": 7.705, "dielectric_dependent_pbe0_with_vibrations": 7.585}, "cations": {"Al": {"anions_around": 4.312, "median_bond_angstrom": 1.797}, "Si": {"anions_around": 4.0, "median_bond_angstrom": 1.625}}, "largest_force_left_ev_angstrom": 0.045, "structure_from_learned_potential": {"lattice_angstrom": [[11.915, 0.0, 0.0], [0.0, 11.915, 0.0], [0.0, 0.0, 11.915]], "sites_fractional": [["O", 0.8006, 0.4748, 0.975], ["O", 0.6402, 0.3751, 0.4924], ["O", 0.3005, 0.1374, 0.9431], ["O", 0.2873, 0.0261, 0.7302], ["O", 0.9549, 0.9135, 0.8718], ["O", 0.9373, 0.4753, 0.1678], ["O", 0.3802, 0.3433, 0.8699], ["Si", 0.944, 0.0289, 0.3321], ["O", 0.5716, 0.981, 0.7025], ["O", 0.9669, 0.0509, 0.0464], ["O", 0.8507, 0.4305, 0.5266], ["O", 0.6012, 0.4147, 0.9048], ["O", 0.1281, 0.762, 0.3802], ["O", 0.0419, 0.0832, 0.4062], ["Al", 0.3065, 0.0049, 0.8735], ["O", 0.3783, 0.7657, 0.5705], ["Al", 0.6297, 0.6102, 0.365], ["Al", 0.2447, 0.8157, 0.4817], ["O", 0.0621, 0.849, 0.06], ["Si", 0.958, 0.9206, 0.0164], ["O", 0.0439, 0.7356, 0.7478], ["Si", 0.5214, 0.3855, 0.424], ["Si", 0.367, 0.6991, 0.9079], ["Al", 0.7937, 0.0766, 0.5397], ["Al", 0.2618, 0.2801, 0.9148], ["O", 0.2256, 0.3363, 0.0436], ["Al", 0.1753, 0.0923, 0.4498], ["O", 0.9985, 0.6971, 0.2143], ["O", 0.6469, 0.0612, 0.5012], ["Al", 0.2582, 0.5308, 0.2986], ["Al", 0.884, 0.4164, 0.6805], ["Al", 0.3383, 0.7802, 0.2393], ["O", 0.4515, 0.8291, 0.1637], ["O", 0.344, 0.421, 0.2643], ["Si", 0.0171, 0.561, 0.2312], ["Si", 0.517, 0.7565, 0.5613], ["Al", 0.9287, 0.0165, 0.7632], ["O", 0.5503, 0.4842, 0.3302], ["O", 0.1485, 0.2582, 0.8135], ["O", 0.1909, 0.908, 0.8951], ["Si", 0.5475, 0.9948, 0.5749], ["O", 0.1472, 0.5388, 0.211], ["Al", 0.6516, 0.0252, 0.3516], ["O", 0.6886, 0.1279, 0.2404], ["Si", 0.7175, 0.4686, 0.8674], ["O", 0.7879, 0.3059, 0.3372], ["Al", 0.5384, 0.8761, 0.8042], ["O", 0.2887, 0.7326, 0.0146], ["O", 0.6618, 0.9177, 0.2515], ["O", 0.6208, 0.8766, 0.0562], ["Al", 0.3935, 0.9897, 0.4083], ["Al", 0.5949, 0.802, 0.1864], ["O", 0.558, 0.6578, 0.4828], ["Al", 0.6466, 0.0265, 0.1258], ["Al", 0.8821, 0.5625, 0.4555], ["O", 0.5561, 0.8748, 0.5023], ["O", 0.8114, 0.2632, 0.1133], ["O", 0.4142, 0.4228, 0.4975], ["O", 0.5875, 0.6612, 0.23], ["Al", 0.0995, 0.6395, 0.4686], ["O", 0.2041, 0.9579, 0.5275], ["O", 0.1799, 0.7175, 0.5721], ["Al", 0.7354, 0.9031, 0.9678], ["Al", 0.8725, 0.1536, 0.9993], ["O", 0.3021, 0.7404, 0.7937], ["O", 0.2963, 0.1045, 0.3688], ["O", 0.4254, 0.0386, 0.5409], ["O", 0.5655, 0.7561, 0.6914], ["Al", 0.2088, 0.8538, 0.0396], ["Al", 0.0828, 0.8568, 0.8118], ["O", 0.5081, 0.0493, 0.0845], ["O", 0.3141, 0.5423, 0.6508], ["O", 0.7692, 0.604, 0.3845], ["O", 0.8271, 0.7315, 0.6871], ["O", 0.4802, 0.7789, 0.9207], ["Si", 0.767, 0.3295, 0.4721], ["O", 0.4497, 0.451, 0.0878], ["O", 0.4498, 0.9693, 0.8846], ["Al", 0.336, 0.3565, 0.1313], ["O", 0.1581, 0.1477, 0.5924], ["Si", 0.2941, 0.4635, 0.5465], ["O", 0.3597, 0.6352, 0.2619], ["O", 0.0058, 0.5505, 0.3722], ["Si", 0.1844, 0.0234, 0.6509], ["O", 0.2018, 0.8222, 0.1973], ["O", 0.7773, 0.3886, 0.7707], ["O", 0.0709, 0.9754, 0.71], ["Si", 0.7996, 0.2118, 0.2387], ["O", 0.7432, 0.0546, 0.0095], ["Al", 0.7028, 0.7212, 0.7605], ["O", 0.9963, 0.9141, 0.2773], ["O", 0.9489, 0.5386, 0.7214], ["Al", 0.4633, 0.4452, 0.9282], ["O", 0.9076, 0.1301, 0.2485], ["Al", 0.1352, 0.2821, 0.6654], ["O", 0.9684, 0.6504, 0.5447], ["O", 0.9154, 0.1377, 0.8439], ["O", 0.8454, 0.8536, 0.0453], ["O", 0.4055, 0.574, 0.8982], ["O", 0.3171, 0.9609, 0.0565], ["O", 0.2097, 0.3634, 0.5755], ["O", 0.2237, 0.5391, 0.4449], ["O", 0.9523, 0.2933, 0.9728], ["Al", 0.8812, 0.3948, 0.0589], ["Al", 0.467, 0.5345, 0.2119], ["Al", 0.2912, 0.682, 0.6648], ["Al", 0.9978, 0.2614, 0.8385], ["O", 0.8055, 0.2213, 0.5393], ["Al", 0.4181, 0.1733, 0.3025], ["O", 0.6861, 0.8484, 0.8426], ["O", 0.8265, 0.0132, 0.4051], ["Si", 0.0746, 0.8032, 0.2517], ["O", 0.6959, 0.5941, 0.8206], ["O", 0.3721, 0.21, 0.1682], ["O", 0.3378, 0.8582, 0.3716], ["Si", 0.9451, 0.6676, 0.6854], ["Al", 0.4642, 0.9012, 0.0249], ["O", 0.4987, 0.0472, 0.3243], ["O", 0.5003, 0.269, 0.3655], ["Al", 0.3727, 0.1019, 0.0663], ["O", 0.9903, 0.3115, 0.6947], ["O", 0.8437, 0.0086, 0.6519]]}, "structure_after_r2scan": {"lattice_angstrom": [[11.843, -0.056, 0.012], [-0.056, 11.87, -0.301], [0.012, -0.301, 12.071]], "sites_fractional": [["O", 0.794, 0.4698, 0.9794], ["O", 0.6385, 0.3848, 0.4895], ["O", 0.3022, 0.1337, 0.9446], ["O", 0.2913, 0.0232, 0.724], ["O", 0.9515, 0.9153, 0.8647], ["O", 0.9318, 0.477, 0.169], ["O", 0.3742, 0.3388, 0.8695], ["Si", 0.9457, 0.0348, 0.3336], ["O", 0.5666, 0.9764, 0.7034], ["O", 0.9692, 0.0513, 0.0429], ["O", 0.8513, 0.4343, 0.53], ["O", 0.5957, 0.4165, 0.8984], ["O", 0.1303, 0.7618, 0.3822], ["O", 0.0418, 0.0928, 0.4106], ["Al", 0.3116, 0.0061, 0.8633], ["O", 0.3823, 0.7662, 0.5685], ["Al", 0.6311, 0.6103, 0.3628], ["Al", 0.2516, 0.8173, 0.4817], ["O", 0.0628, 0.8444, 0.0364], ["Si", 0.9585, 0.9198, 0.0079], ["O", 0.0502, 0.7356, 0.7495], ["Si", 0.5203, 0.3907, 0.4199], ["Si", 0.3694, 0.6983, 0.9045], ["Al", 0.7932, 0.0816, 0.5397], ["Al", 0.2586, 0.2744, 0.9177], ["O", 0.2235, 0.3315, 0.047], ["Al", 0.1761, 0.0952, 0.4544], ["O", 0.9945, 0.6999, 0.2171], ["O", 0.6464, 0.0575, 0.5038], ["Al", 0.2552, 0.5325, 0.2984], ["Al", 0.8845, 0.4155, 0.6813], ["Al", 0.3344, 0.7807, 0.2342], ["O", 0.4513, 0.8252, 0.1616], ["O", 0.3434, 0.4238, 0.2629], ["Si", 0.0132, 0.5641, 0.2329], ["Si", 0.5215, 0.7504, 0.5628], ["Al", 0.9267, 0.0138, 0.7588], ["O", 0.55, 0.4836, 0.3255], ["O", 0.1458, 0.2564, 0.8152], ["O", 0.1978, 0.9133, 0.8921], ["Si", 0.5504, 0.9867, 0.5758], ["O", 0.1441, 0.5415, 0.2125], ["Al", 0.6541, 0.0289, 0.3525], ["O", 0.6914, 0.1287, 0.2434], ["Si", 0.7155, 0.4689, 0.8694], ["O", 0.7927, 0.3087, 0.3408], ["Al", 0.5387, 0.8739, 0.8038], ["O", 0.2889, 0.7357, 0.0089], ["O", 0.6629, 0.9181, 0.2522], ["O", 0.6218, 0.875, 0.0585], ["Al", 0.3935, 0.9928, 0.405], ["Al", 0.595, 0.8007, 0.1854], ["O", 0.5573, 0.6471, 0.4836], ["Al", 0.6472, 0.0257, 0.1287], ["Al", 0.8816, 0.5626, 0.4587], ["O", 0.5693, 0.8636, 0.5074], ["O", 0.8139, 0.2612, 0.1179], ["O", 0.4098, 0.4262, 0.4916], ["O", 0.5869, 0.6615, 0.2319], ["Al", 0.0994, 0.6426, 0.4699], ["O", 0.2026, 0.9597, 0.524], ["O", 0.1825, 0.7248, 0.5705], ["Al", 0.7344, 0.9018, 0.9687], ["Al", 0.8734, 0.1515, 0.9992], ["O", 0.3129, 0.7425, 0.791], ["O", 0.2974, 0.1072, 0.3731], ["O", 0.4283, 0.0269, 0.5394], ["O", 0.5668, 0.7482, 0.6925], ["Al", 0.2088, 0.8568, 0.035], ["Al", 0.0847, 0.8614, 0.8138], ["O", 0.509, 0.0492, 0.0873], ["O", 0.307, 0.546, 0.647], ["O", 0.7704, 0.6032, 0.3871], ["O", 0.8286, 0.7265, 0.6914], ["O", 0.4846, 0.7768, 0.9206], ["Si", 0.7645, 0.3339, 0.4734], ["O", 0.4474, 0.4499, 0.0865], ["O", 0.4501, 0.9661, 0.8885], ["Al", 0.3356, 0.3537, 0.1319], ["O", 0.1596, 0.1479, 0.5987], ["Si", 0.2884, 0.4635, 0.5422], ["O", 0.3562, 0.6374, 0.2613], ["O", 0.0028, 0.556, 0.3715], ["Si", 0.1843, 0.0233, 0.6498], ["O", 0.1954, 0.8217, 0.195], ["O", 0.777, 0.3904, 0.7702], ["O", 0.0727, 0.9749, 0.7109], ["Si", 0.8037, 0.2125, 0.2407], ["O", 0.7437, 0.0531, 0.0133], ["Al", 0.7031, 0.7174, 0.7636], ["O", 0.9995, 0.9169, 0.2804], ["O", 0.9529, 0.5381, 0.7235], ["Al", 0.4578, 0.4435, 0.9284], ["O", 0.912, 0.1311, 0.2489], ["Al", 0.1365, 0.2851, 0.67], ["O", 0.9717, 0.6476, 0.5504], ["O", 0.9118, 0.1354, 0.8439], ["O", 0.8465, 0.8523, 0.0385], ["O", 0.4015, 0.5708, 0.8971], ["O", 0.3171, 0.9602, 0.0676], ["O", 0.2055, 0.3617, 0.5734], ["O", 0.2185, 0.5366, 0.4436], ["O", 0.95, 0.2936, 0.9736], ["Al", 0.8757, 0.3931, 0.0608], ["Al", 0.4652, 0.535, 0.2125], ["Al", 0.2921, 0.6875, 0.6613], ["Al", 0.9936, 0.2606, 0.8386], ["O", 0.7968, 0.2275, 0.5406], ["Al", 0.4176, 0.1722, 0.3002], ["O", 0.686, 0.85, 0.8416], ["O", 0.8256, 0.0213, 0.4024], ["Si", 0.0753, 0.8026, 0.2613], ["O", 0.7005, 0.5966, 0.8303], ["O", 0.3697, 0.2094, 0.1701], ["O", 0.339, 0.8582, 0.3689], ["Si", 0.9489, 0.6659, 0.6893], ["Al", 0.4632, 0.8985, 0.0275], ["O", 0.4998, 0.0488, 0.3245], ["O", 0.5017, 0.2703, 0.3623], ["Al", 0.3723, 0.0994, 0.0665], ["O", 0.9896, 0.3105, 0.6985], ["O", 0.8484, 0.0124, 0.6438]]}, "run_times": ["r²SCAN and HSE06 on the channel's crystal in our DFT code (8 atoms): 8 s on 16 vCPUs (Intel Xeon).", "melt and quench of the insulator on the channel with PET-MAD, 10 runs (294 atoms): 681 to 2,397 s each on 16 vCPUs (AMD EPYC, Intel Xeon).", "r²SCAN relaxation of the stack in our DFT code, 10 runs (390 atoms): 151 to 297 s each on 16 vCPUs (AMD EPYC, Intel Xeon).", "melt, quench and vibrations of the glass with PET-MAD, on its energy's gradient, 6 runs (122 atoms): 3,114 to 6,176 s each on 4 vCPUs (AMD EPYC, Intel Xeon).", "r²SCAN relaxation of the glass in our DFT code, 6 runs (122 atoms): 150 to 490 s each on 16 vCPUs (AMD EPYC, Intel Xeon).", "levels of the glass in our DFT code, once with HSE06 and twice with dielectric-dependent PBE0, 6 runs (122 atoms): 171 to 415 s each on 16 vCPUs (AMD EPYC, Intel Xeon)."]}